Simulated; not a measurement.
{"material": "amorphous Al₆₉Zr₁₆Ti₁₀Hf₅ oxide", "nominal_atomic_percent": {"Al": 25.99, "Hf": 1.88, "O": 62.34, "Ti": 3.77, "Zr": 6.03}, "how_its_cells_were_made": "The learned potential PET-MAD-S 1.6 cooled 6 melts of about 100 atoms (starting temperature 3100 to 3300 K) at 67 to 73 K/ps, with its pressure corrected to DFT's, to 45% of their starting temperature, and then to 300 K in a few ps. VASP, in r²SCAN+rVV10 without spin, then relaxed each glass's atoms and volume at 0 K. Springs kept the hot anions from pairing. So fast a quench leaves more disorder than a real glass has, and the composition may really crystallise or unmix.", "cell": "Number 5 of 6. One cell's values scatter about the glass's.", "atoms_in_the_cell": {"Al": 26, "Hf": 2, "O": 63, "Ti": 4, "Zr": 6}, "structure": {"method": "A learned potential's quench, last relaxed in r²SCAN+rVV10 by our DFT code.", "cubic_cell_side_angstrom": 10.362, "positions_angstrom": {"Al": [[0.92, 6.56, 6.66], [3.72, 0.1, 5.97], [4.06, 1.87, 2.87], [2.45, 5.44, 2.0], [7.87, 0.32, 9.2], [2.49, 4.31, 4.37], [3.04, 6.01, 9.68], [1.49, 7.99, 0.9], [4.25, 6.82, 6.93], [3.19, 9.07, 3.46], [2.99, 0.21, 0.92], [5.62, 4.52, 8.67], [7.01, 2.62, 3.5], [2.36, 8.91, 8.45], [0.23, 5.44, 9.03], [9.84, 8.66, 8.97], [5.09, 6.66, 3.81], [5.27, 4.75, 1.36], [5.18, 9.33, 8.48], [8.23, 0.97, 5.71], [4.74, 3.27, 5.53], [5.9, 1.91, 7.59], [8.78, 3.09, 7.93], [0.91, 2.38, 2.04], [0.68, 7.21, 3.87], [7.21, 7.37, 7.92]], "Hf": [[5.83, 9.82, 4.12], [0.86, 1.41, 9.19]], "O": [[3.7, 9.8, 7.71], [1.49, 5.36, 10.23], [8.41, 2.21, 4.5], [2.02, 0.5, 5.92], [1.36, 6.81, 2.21], [3.81, 5.62, 0.85], [5.56, 7.92, 7.56], [6.89, 5.65, 8.05], [10.27, 7.01, 8.29], [10.34, 2.29, 7.62], [5.85, 1.35, 3.38], [4.74, 0.43, 1.03], [5.13, 6.11, 5.57], [2.48, 9.15, 1.8], [5.85, 3.71, 6.98], [10.34, 7.73, 5.66], [7.73, 1.73, 7.2], [9.59, 10.23, 5.48], [7.37, 2.8, 1.8], [1.05, 4.96, 7.51], [5.15, 2.71, 9.02], [2.49, 7.71, 9.77], [10.29, 0.72, 2.13], [2.42, 2.37, 8.29], [9.8, 3.35, 2.58], [3.71, 3.0, 4.14], [8.74, 4.11, 6.41], [7.37, 7.95, 1.36], [2.17, 10.3, 9.77], [7.08, 9.97, 5.7], [6.22, 3.79, 4.55], [3.77, 0.33, 3.83], [8.72, 5.56, 1.33], [9.24, 4.36, 9.15], [4.77, 3.08, 1.66], [3.48, 5.78, 3.51], [9.59, 0.13, 9.46], [9.44, 7.85, 3.17], [2.52, 7.4, 7.07], [0.77, 9.37, 7.78], [7.93, 2.23, 9.58], [4.19, 5.65, 8.41], [7.92, 7.1, 6.36], [1.03, 5.68, 4.83], [6.29, 4.41, 10.36], [8.42, 5.49, 4.14], [10.25, 8.42, 0.37], [6.07, 5.76, 2.55], [1.81, 3.98, 2.66], [8.04, 8.75, 8.66], [3.21, 4.16, 6.14], [6.71, 7.63, 4.1], [6.15, 0.4, 8.62], [0.38, 2.63, 0.31], [7.29, 0.07, 0.59], [1.69, 8.65, 4.28], [2.52, 1.6, 1.84], [4.29, 8.88, 5.22], [5.14, 8.51, 10.04], [4.82, 8.42, 2.72], [4.86, 1.48, 6.2], [7.72, 9.84, 3.23], [1.1, 3.11, 5.14]], "Ti": [[7.86, 6.51, 2.52], [5.93, 9.05, 1.12], [0.86, 9.55, 5.84], [1.75, 3.31, 6.96]], "Zr": [[8.41, 8.41, 4.94], [6.01, 2.05, 0.36], [9.05, 9.7, 1.71], [7.09, 5.21, 5.92], [9.75, 3.92, 4.52], [8.86, 3.64, 0.72]]}}, "density": {"method": "The volume that VASP's r²SCAN+rVV10 gave after the learned potential's quench.", "known_error": "It was 4% from the measured density (root mean square) in 45 oxide glasses and dense films.", "g_per_cm3": 4.19}, "thermal_conductivity": {"method": "Calculated by the harmonic theory of Allen and Feldman, in r²SCAN+rVV10 without spin, by our plane-wave PAW DFT code. That relaxed the cell's atoms again at its volume, to 0.003 eV/Å, and found its force constants by perturbation theory, at 500 eV and Γ. They were interpolated to 4×4×4 wavevectors, with the long-ranged forces of the Born charges. A mode's diffusivity sums its couplings to the others by the heat flux, and we gave that sum's delta function a Gaussian's standard deviation of 1.4 meV, which is four spacings of the lower half of the modes. The modes have Bose–Einstein statistics, and the structure is frozen at every temperature. Anharmonicity, the long free paths of sound waves, any electrons' heat and a film's interfaces are left out.", "known_error": "It usually reads low, and it failed its check on films. For about 55 bulk oxide glasses at room temperature, it gave a median 0.8 of the measured value, and 0.65 to 1.1 for eight in ten. About a quarter of those were measured as diffusivities, which we multiplied by our own heat capacities. For 19 oxide and nitride films the median was 0.8 too, but that range was 0.5 to 1.6, and it predicted the changes between one laboratory's films no better than assuming none. In–Zn and In–Ga–Zn oxides read 0.45 to 0.75, and no oxide of Hf or Zr could be checked. Other temperatures are nearly unchecked, and the cold values can be much lower still, as Si₃N₄'s was at 100 K.", "at_300_k_w_per_m_k": 1.23, "along_x_y_and_z_at_300_k_w_per_m_k": [1.25, 1.17, 1.26], "by_temperature_w_per_m_k": {"100 K": 0.477, "150 K": 0.745, "200 K": 0.955, "250 K": 1.11, "300 K": 1.23, "400 K": 1.37, "500 K": 1.46, "600 K": 1.51}}, "dielectric_response": {"method": "Perturbation theory in r²SCAN+rVV10 by our DFT code, on a shifted 2×2×2 mesh, with the ions' part from the harmonic modes at Γ. One soft mode can dominate that part in a cell.", "known_error": "These weren't themselves checked against measurements. In 356 oxide cells both constants were a median 2% above those of a method in VASP, whose static constant erred by about 25% against measured oxides. That one was 1.6 to 1.8 times too high for five of nine films with much La or Zr, and only 0.4 to 0.6 of the four highest measured constants, those of Nb₂O₅, SrTa₂O₆, LaLuO₃ and a bismuth borate.", "electronic_dielectric_constant": 3.55, "static_dielectric_constant": 13.2, "mean_born_charges_e": {"Al": 2.95, "Hf": 4.59, "O": -2.09, "Ti": 4.36, "Zr": 4.69}}, "run_times": ["r²SCAN+rVV10 relaxation, perturbation theory with a field and Allen–Feldman sums in our DFT code (101 atoms): 360 s on 16 vCPUs (AMD EPYC)."]}